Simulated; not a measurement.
{"formula": "SrMg3Ag2", "space_group": "P6/mmm", "property": "optical response and colour of a metal", "method": {"name": "r²SCAN", "program": "dft", "known_error": "In our tests on 21 metals, its reflectance near 633 nm missed the measured one by 4 percentage points in the median, but by 19 to 28 in copper, TiN and AuAl₂, and in an earlier test by 38 in VN."}, "notes": ["The spectrum is that of independent particles, without local fields or spin–orbit coupling. The free electrons' damping isn't calculated, but taken as 0.1 eV. The transitions between bands are smeared by 0.1 eV, and their lifetimes, which would smooth peaks and dips, are left out.", "A reflectance is a flat surface's at normal incidence, and the colour is that of its mirror reflection in daylight. They and ε are means over polarisations. The film is free-standing and has that mean ε, and the sunlight is AM1.5G. The sphere is far smaller than the wavelength, and a value for a range is a mean over photon energy.", "r²SCAN puts the filled d bands of Ag too high, so any transitions from them begin too low, in a true metal by some tenths of an eV.", "The lowest plasmon is taken as the first energy at which ε₁ rises through zero with an ε₂ under 2, or under 5 if that zero is sharp. The strongest peak of energy loss can lie far higher. Over 8 eV ε₁ often grazes zero, so the plasmon can be many eV wide, and another zero could have counted. Its energy hasn't been tested against measurement."], "values": {"unscreened_plasma_energy_of_free_electrons_eV": 5.08, "least_unscreened_plasma_energy_over_polarisations_eV": 4.31, "polarisation_of_plasmon_and_onset": "along c", "lowest_plasmon_eV": 8.85, "interband_onset_eV": null, "reflectance_percent": {"450 nm": 76, "550 nm": 79, "633 nm": 78, "650 nm": 79}, "permittivity_at_633_nm": {"ε1": -15, "ε2": 9.2}, "interband_ε2": {"0.5 eV": 108, "0.75 eV": 50, "1 eV": 30, "1.25 eV": 18, "1.5 eV": 11, "2 eV": 8.7, "3 eV": 3.0, "5 eV": 2.3}, "plasmonic_quality_−ε1/ε2_at_633_nm": 1.6, "colour_CIELAB": {"L*": 91, "a*": -1, "b*": 2, "C*": 2}, "sunlight_absorbed_by_an_opaque_piece_percent": 19, "daylight_through_a_10_nm_film_percent": 39, "width_of_hyperbolic_range_eV": 0.0, "absorption_of_a_small_sphere_in_water_um2_per_um3": {"400 to 700 nm": 25, "700 to 1350 nm": 2.7}, "mean_interband_ε2_from_800_to_2500_nm": 37}, "structure": {"cell": {"a": 10.433, "c": 4.612}, "sites": [["Sr", "1a", 0, 0, 0], ["Sr", "2d", "1/3", "2/3", 0.5], ["Mg", "3f", 0.5, 0, 0], ["Mg", "6k", 0.2999, 0, 0.5], ["Ag", "6l", 0.185, 0.37, 0]], "relaxed_in": "r²SCAN", "starting_structure": "a calculated one from the Alexandria database"}, "ground_state": {"method": "r²SCAN", "program": "dft", "energy_above_hull_meV_per_atom": 0, "magnetic_order": "none"}, "notes_on_the_results": {"notes": ["The free electrons' plasma energy is 5.08 eV (4.3 across c and 6.3 along c). The plasmon is given for light polarised along c, where the crystal conducts best. With the transitions between bands, the lowest plasmon lies at 8.85 eV, where that polarisation's ε₁ rises through zero and ε₂, with the free electrons' part, is 0.79.", "Up to 8 eV, the mean ε₂ of the transitions between bands has a local peak of 2.7 at 5.2 eV. For light polarised along c, the ε₂ of the transitions between bands is already over 1 at 0.3 eV, the lowest energy that is looked at, so no onset is given. A clear window, in which it stays under 1 just above the plasmon, is looked for only where the plasmon lies under 5 eV.", "At 633 nm, depending on the polarisation, it reflects 76% across c and 83% along c, a contrast of 7 points.", "Between 0.5 and 5 eV, a small sphere of it in water absorbs with its most prominent peak at 4.36 eV, where its cross-section for each volume is 159 μm² per μm³ and ε is −2.6 + 2.3i for the polarisation that absorbs most. The sphere's plasmon needs ε₁ near −3.5 and a small ε₂."]}, "run_times": {"this_property": ["r²SCAN single point with independent-particle optics (18 atoms, 250 k-points, 256 bands, k·p interpolation between the k-points): 3.2 min on 4 vCPUs (AMD EPYC)."]}}